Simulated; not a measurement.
{"formula": "Li3Pu2TiS6", "space_group": "C2/m", "property": "refractive index and optical absorption", "method": {"name": "r²SCAN by independent particles, moved to HSE06's gap, without excitons, local fields, phonons or spin–orbit coupling", "program": "dft", "known_error": "We have no test on magnets, and in our tests on 54 other crystals with direct gaps over 1.2 eV, it missed the refractive index measured below the gap by 3% on average."}, "notes": ["Spin–orbit coupling, which is left out, splits a partly filled f shell, and may change the gap and this spectrum markedly.", "HSE06 can hold up moments and open a false gap in a compound that is really a metal, as many with one d electron or a mixed valence are.", "The onsets share the error of HSE06's gap. We have no test on such magnets, and in our tests on four magnetic dioxides of actinides HSE06 missed the measured gap by 0.3 eV on average.", "Coordinates of k are in the reciprocal axes of the conventional cell.", "The remaining notes are on the crystal's structure and ground state.", "A partly filled 5f shell has several states in r²SCAN, and a calculation can end in one that is up to 0.1 eV per atom above the lowest, with another gap and another ranking of the magnetic orders.", "r²SCAN puts the filled 5f levels of plutonium too high and the empty ones too low, so the real gap may be much wider than r²SCAN's.", "r²SCAN can choose the wrong magnetic order, or give one to a crystal that really has none."], "caution": "Some of these results are doubtful; see the notes after them.", "values": {"refractive_index_at_long_wavelengths": 2.71, "electronic_permittivity": 7.34, "refractive_index_at_589_nm": 3.04, "refractive_index_at_589_nm_by_polarisation": {"at 17° from c": 2.55, "at 30° from b": 3.46, "at 28° from a": 3.15}, "birefringence_at_long_wavelengths": 0.554, "birefringence_at_589_nm": 0.904, "abbe_number": null, "onset_of_direct_absorption_at_1_per_μm_eV": 1.68, "onset_above_band_gap_eV": 0.31, "onset_of_direct_absorption_at_10_per_μm_eV": 1.81, "direct_absorption_at_589_nm_per_μm": 29, "efficiency_of_an_ideal_solar_cell_0.5_μm_thick_by_direct_absorption_percent": 22.8}, "structure": {"cell": {"a": 6.654, "b": 11.736, "c": 6.498, "beta": 109.24}, "sites": [["Li", "2a", 0, 0, 0], ["Li", "4g", 0, 0.3534, 0], ["Pu", "4h", 0, 0.1674, 0.5], ["Ti", "2d", 0, 0.5, 0.5], ["S", "4i", 0.2646, 0, 0.7423], ["S", "8j", 0.2301, 0.3475, 0.7454]], "relaxed_in": "r²SCAN", "starting_structure": "a calculated one from the Alexandria database"}, "ground_state": {"method": "r²SCAN", "program": "dft", "energy_above_hull_meV_per_atom": 38, "magnetic_order": "ferromagnetic", "kind_of_order_is_decided_in_this_method": false}, "notes_on_the_results": {"notes": ["Every transition is moved up by 1.36 eV, which makes the least direct gap 1.66 eV, as in HSE06. The band gap in HSE06 is 1.37 eV, and without phonons nothing is absorbed between the two.", "The transition across r²SCAN's least direct gap, at the zone-boundary point k = (0.5, 0.5, −0.5), is forbidden or nearly so: its Kane energy 2|p|²/m is under 0.01 eV. No transition at that point up to 3.0 eV higher has a mean Kane energy of 1 eV.", "Some polarisation reaches 1 per μm at 1.66 eV, and at 1.75 eV all of them do, a spread of 0.08 eV. The first polarisation lies at 28° from a and the last nearly perpendicular to the ab plane, 85° apart.", "Up to 9 eV, the mean ε₂, smoothed by 0.1 eV, has peaks of 6.7 at 2.1 eV, 2.3 at 3.4 eV, 5.6 at 4.7 eV and 6.3 at 6.2 eV.", "Light of 589 nm lies above the direct gap, so the index there is the real part of a complex one, which we haven't tested and which can change fast with the wavelength. The mean index doesn't rise from 656 nm to 486, where it is 3.36 and 2.37, so it has no Abbe number.", "Sunlight (AM1.5G) offers 34.0 mA/cm² above the band gap of 1.37 eV, of which a film 500 nm thick on a mirror, with no reflection at its front, absorbs 23.3 by direct transitions. With only the radiative loss of a perfect absorber with that gap, a film's efficiency would be 22.8%. That is as uncertain as the absorption near the edge.", "The shift exceeds the gap that it corrects, so the strength of the absorption near the edge is uncertain. Where that absorption is strong, the index is uncertain too, even at long wavelengths. In a magnet one shift for all transitions is crude, and those within an ion's own shell, which colour many such crystals, are missing. Its magnetic order, with its orbitals, has less symmetry than the given structure, and so adds to any difference between polarisations. Domains, or warmth, would average that part out. With Pu, spin–orbit coupling could lower the edge by anything from almost nothing to about 1.2 eV, and no value from this spectrum is corrected for that. If p, d or f levels of Pu form a band edge, spin–orbit coupling mixes them, which can brighten a weak or forbidden transition, though not one that parity forbids, and can shrink the spread between polarisations. r²SCAN misplaces the f levels of Pu, so the transitions from or to them are unreliable.", "The remaining notes are on the crystal's structure and ground state.", "The ground state's moments on plutonium are the spins alone, without the orbital moments that spin–orbit coupling brings. The real moments on plutonium, and their order, may be quite different, or they may vanish.", "The magnetic order is undecided, since an order that lay near or below parallel spins in rougher runs has no final run on this structure.", "A distortion to a lower symmetry strains the crystal by up to 1.2% and shifts atoms by up to 0.07 Å, which is averaged out in the structure that is given.", "A further run with spin–orbit coupling ended with markedly other moments than the ground state's, which may or may not be the coupling's doing."]}, "run_times": {"this_property": ["HSE06 single point with band energies, 2 runs (12 atoms, 36 k-points, bands at 7 k-points, spin-polarised): 8.7 to 12 min each on 16 vCPUs (AMD EPYC).", "PBEsol+U single point, 2 runs (12 atoms, 18 k-points, spin-polarised): 13 to 49 s each on 4 vCPUs (Intel Xeon).", "PBEsol+U search for the lowest filling of the orbitals (12 atoms, 18 k-points, spin-polarised, light settings): 2.2 min on 4 vCPUs (Intel Xeon).", "r²SCAN single point with independent-particle optics, 2 runs (12 atoms, 180 k-points, spin-polarised): 3.5 min (1 k-point for the optics, 44 empty bands) and 32 min (76 empty bands, k·p interpolation between the k-points) on 16 vCPUs.", "Together these used 15 vCPU-hours."]}}